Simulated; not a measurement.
{"step": "Al(dmap)Cl2* → AlCl2* + dmap*", "abbreviations": {"dmap": "1-dimethylamino-2-propoxide, C5H12NO"}, "face": "NiAl(100)", "about": "Part of a network of reactions for the thermal atomic layer deposition of NiAl on itself. The slab was cut from the crystal at rev-vdW-DF2's lattice (a = 2.881 Å), and is 8.6 Å thick, with its lowest 57% of atoms held and Al outermost. In rev-vdW-DF2 its surface energy is 26% above that of the lowest face that was tried, (110), at chemical potentials midway between those of the film's equilibria with its two neighbouring solids. In rev-vdW-DF2's tests of this slab with Cl, CO and an adatom, a finer k-mesh than the energies' moved an energy of adsorption by up to 0.02 eV (1.4%), a wider cell (where the site was the same) by 0.007 eV (0.4%), and more held layers by 0.03 eV (1.9%), where the percentages are of those energies' mean size.", "method": "Plane-wave PAW DFT in our DFT code. rev-vdW-DF2 made the structures and vibrations, from starts that learned potentials proposed, and r²SCAN+rVV10, optB88-vdW and RPBE are single points on those structures. optB88-vdW is close kin to rev-vdW-DF2, so their agreement shows little, and RPBE has no dispersion, so it binds large fragments too weakly. A star marks what is adsorbed. Each fragment is alone in its cell on a clean face, where a film that grows is crowded and rough. Energies are electronic, with no zero-point energy unless they say so. The slab is Al72Ni54, with its lowest 72 atoms held, in a cell of 1.49 nm² by 27.5 Å, with a dipole correction. Its k-mesh is 2×2 shifted for structures and 3×3 shifted for energies, which are extrapolated from a Gaussian smearing of 0.2 eV. Each energy had a search for lower electronic states. rev-vdW-DF2's also tested for a magnet, and the other methods have spin only where it found one. Wavenumbers are with the slab held still, so by the reduced mass the stretch of a bond to one of its atoms is too low, by up to about half where that atom is much the lighter. Reactants and products are each at their lowest found, and apart, from runs that aren't among those timed here. Free molecules and solids were relaxed in rev-vdW-DF2 too, in cells and meshes of their own, and each method has one cutoff for them and the slab. Atoms count as bonded within 1.22 times the sum of their covalent radii plus 0.1 Å, and hollows of different stacking aren't told apart.", "search": "The learned potential PET-MAD began 64 scans, and refined the lowest. Another learned potential climbed from 32 copies of the lowest tops. DFT tried 2 of the lowest paths, and a lower one may exist. Moves between sites and conformers are taken to be faster than the step. One calculator jumped between all these structures, which is the likely cause of any warning on its trajectory's energy.", "known_errors": ["Against 15 barriers of small molecules on Ru, Rh, Ir and NiAl, derived from measurements (three are those of functionals that match molecular beams, one of them RPBE), the mean absolute error was 0.41 eV (46% of the mean size) in rev-vdW-DF2, 0.50 (55%) in r²SCAN+rVV10, 0.35 (39%) in optB88-vdW and 0.16 (18%) in RPBE. On average rev-vdW-DF2 put the 7 from the gas 0.56 eV (77%) too low, the 5 splittings on the surface 0.29 eV (31%) too low and the 3 recombinations 0.28 eV (22%) too high. In rev-vdW-DF2, 29 differences between them of over 0.2 eV (0.87 on average) were 58% off, and 86% had the right sign. So rev-vdW-DF2 missed our pass mark (0.2 eV and 25%, with differences under 50% off and 85% right in sign). RPBE met it. Trends between faces are barely tested. No measured case had a halogen, a precursor or a large ligand, or was on Mo or a silicide.", "In all 26 whole reactions that were checked against tabulated enthalpies (of metal halides, carbonyls and RuO₄), all four methods put the way from the gaseous precursor to the film too far uphill, by a mean 1.6 to 1.9 eV a molecule (47% to 57% of the mean size). Their spread doesn't show this error, and how it's shared among the steps is unknown.", "A random 162 steps were searched again on PET-MAD alone, about three times as hard and from another seed. In rev-vdW-DF2 its top was over 0.1 eV lower (about 14% of a typical barrier) in 24, and that much higher in 11. Only 10 of the lower ones were converged saddles that lead to the products, and those were at most 0.5 eV lower.", "As a test of the program alone, VASP made r²SCAN+rVV10 single points on the same structures for 1099 steps of smaller fragments without spin. Its barriers differed from our DFT code's by a mean 0.004 eV (0.6% of their mean size), and by at most 0.03."], "outcome": "On the lowest proposed path DFT couldn't converge this step's saddle, so the barrier is only an estimate, which may be too high or too low. The top is no stationary point: DFT relaxed it with its reacting coordinates held where PET-MAD's path was highest, and with springs on any other bond within the adsorbate that was about to part. ", "reaction_energy_eV": {"rev-vdW-DF2": 0.24, "r²SCAN+rVV10": 0.37, "optB88-vdW": 0.23, "RPBE": 0.05, "range": "0.32 eV, 144% of their mean size (0.14 eV without RPBE)", "signs": "agree"}, "in_rev-vdW-DF2": {"apart": {"Al(dmap)Cl2*": "Al to 3 Al; O to 1 Al; Cl to 1 Al (×2)", "AlCl2*": "Al to 2 Al; Cl to 1 Al", "dmap*": "O to 2 Al; N to 1 Al"}, "at_the_top": {"bonds_to_the_slab_Å": {"Al1–Al(s)": [2.59, 2.6, 2.96, 2.97], "O8–Al(s)": [1.77], "Cl21–Al(s)": [2.31], "Cl22–Al(s)": [2.31]}, "own_bonds_Å": {"C2–C6": 1.52, "C6–O8": 1.42, "C6–C9": 1.53, "C9–N12": 1.46, "N12–C13": 1.46, "N12–C17": 1.46, "Al1–Cl21": 2.5, "Al1–Cl22": 2.5}, "bader_charge_e": -2.06, "bader_charges_e": {"Al1": 0.61, "C2": 0.02, "C6": 0.52, "O8": -1.36, "C9": 0.34, "N12": -0.95, "C13": 0.33, "C17": 0.32, "Cl21": -0.88, "Cl22": -0.88}, "work_function_eV": {"clean": 4.24, "with_it": 3.95}, "largest_move_of_a_slab_atom_Å": 0.17}}, "notes": ["Whatever has over nine atoms other than H is in a wider cell than the rest. Each energy is taken against its own cell's clean slab.", "Past the top further bonds part, to give AlCl* + dmap* + Cl*, so the path doesn't end at the equation's products, and any backward rate follows only from detailed balance.", "No barrier was sought between the gas and its adsorbed state."], "run_times": ["a search for a fragment's poses with the learned potential PET-MAD (148 atoms): 853 s on 16 vCPUs (AMD EPYC).", "a search for a step's saddles with the learned potential PET-MAD (148 atoms): 7,767 s on 16 vCPUs (Intel Xeon).", "rev-vdW-DF2 search for a saddle and its ends in our DFT code, with the learned potential PET-MAD choosing the steps (148 atoms): 10,139 s on 16 vCPUs (AMD EPYC).", "rev-vdW-DF2 relaxation of a slab in our DFT code (126 atoms): 69 s on 16 vCPUs (Intel Xeon).", "rev-vdW-DF2 single point on a slab in our DFT code, with a search for lower electronic states, 3 runs (126 to 148 atoms): 41 to 1,033 s each on 16 vCPUs (AMD EPYC, Intel Xeon).", "r²SCAN+rVV10 single point on a slab in our DFT code, with a search for lower electronic states, 2 runs (126 to 148 atoms): 311 to 639 s each on 16 vCPUs (Intel Xeon).", "optB88-vdW single point on a slab in our DFT code, with a search for lower electronic states, 2 runs (126 to 148 atoms): 116 to 259 s each on 16 vCPUs (Intel Xeon).", "RPBE single point on a slab in our DFT code, with a search for lower electronic states, 2 runs (126 to 148 atoms): 196 to 315 s each on 16 vCPUs (Intel Xeon).", "searches for saddles and their ends with a learned potential, and not DFT (148 atoms): 21 s on one shared H100.", "rev-vdW-DF2 force constants of an adsorbate by finite differences in our DFT code, 4 runs (148 atoms): 938 to 1,461 s each on 16 vCPUs (AMD EPYC, Intel Xeon)."]}